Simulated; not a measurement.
{"formula": "V2Pt9Ga", "space_group": "P4/mmm", "property": "Bader charges", "method": {"name": "r²SCAN, with Bader's analysis of the density", "program": "our DFT code", "known_error": "In our tests on over 100 crystals, our DFT code's and VASP's mean charges of an element differed by 0.01 e in the median, and by about 0.3 e at most, in perchlorates, where our DFT code's match a calculation with all the electrons."}, "notes": ["Sites are numbered by element in the order of the structure's list, and are given only where an element's atoms differ by 0.05 e or more.", "A Bader charge is not an oxidation state: in a salt it's usually smaller, and in an alloy it also counts how the atoms share the space.", "Our own script averages the atoms' charges, and gives any maximum of the density on a bond between two like atoms of a non-metal or metalloid to those atoms.", "Electrons between the atoms, as in an electride, count as an atom's unless the density has a maximum there.", "The values leave out spin–orbit coupling.", "The remaining notes are on the crystal's structure and ground state.", "r²SCAN can give a metal moments that are too large, or that the real one lacks, and can choose the wrong order."], "values": {"mean_charges_e": {"V": 1.44, "Pt": -0.42, "Ga": 0.95}, "charges_of_unlike_sites_e": {"Pt1": -0.39, "Pt2": -0.46, "Pt3": -0.45, "Pt4": -0.4}, "mean_basin_volumes_Å3": {"V": 9.1, "Pt": 16.6, "Ga": 10.6}}, "structure": {"cell": {"a": 3.891, "c": 11.765}, "sites": [["V", "2g", 0, 0, 0.3301], ["Pt", "1c", 0.5, 0.5, 0], ["Pt", "2e", 0, 0.5, 0.5], ["Pt", "2h", 0.5, 0.5, 0.3347], ["Pt", "4i", 0, 0.5, 0.1706], ["Ga", "1a", 0, 0, 0]], "relaxed_in": "r²SCAN", "starting_structure": "a calculated one from the Alexandria database"}, "ground_state": {"method": "r²SCAN", "program": "our DFT code", "energy_above_hull_meV_per_atom": 2, "magnetic_order": "antiferromagnetic"}, "run_times": {"this_property": ["Our DFT code, r²SCAN single point with Bader charges (24 atoms, 324 k-points, spin-polarised): 1.9 min on 16 vCPUs (Intel Xeon)."]}}